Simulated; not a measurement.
{"formula": "Na2Ga2GeO6", "space_group": "C2/m", "property": "point defect", "of": {"defect": "Na vacancy"}, "method": {"name": "HSE06 supercell at one k-point, with the atoms held where r²SCAN left them after a search in PBEsol, and corrected for its size", "program": "VASP 6.6.1, with our DFT code for the band gap and the permittivities, and pydefect 0.10.1 for the correction", "known_error": "This sort of defect wasn't checked systematically, but donors' levels deeper than 0.1 eV were 0.3 eV from measured ones on average, and anion vacancies' 0.5 eV; it binds localised holes less deeply than our study in r²SCAN, by up to 2 eV in the widest gaps."}, "notes": ["Charges from +3 to −1 were calculated, in a supercell of 88 atoms whose images lie 10.1 Å apart. There, at one mean-value k-point, away from Γ, VASP relaxed twelve defect structures with PBEsol, and then, with r²SCAN, the best at each charge that the defect held. A relaxation stops, often at its first step in the second functional, once it is predicted to gain under 4 meV more in the first or 8 meV in the second, and that gain is counted. One that runs out of steps may have up to 50 meV left. The size correction (after Kumagai and Oba) uses a static permittivity of 5.2 to 11.1 by axis.", "The remaining notes are on the crystal's structure and ground state.", "The gap in r²SCAN is typically 20 to 30% too narrow, by our tests."], "caution": "Some of these results are doubtful; see the notes after them.", "values": {"host_band_gap_eV": 5.15, "stable_charges": [1, 0, -1], "further_charges_may_be_stable": true, "transition_levels": [{"charges": "+1/0", "above_valence_band_eV": 0.42, "below_conduction_band_eV": 4.73}, {"charges": "0/-1", "above_valence_band_eV": 0.63, "below_conduction_band_eV": 4.52}]}, "structure": {"cell": {"a": 5.074, "b": 8.725, "c": 5.719, "beta": 107.57}, "sites": [["Na", "4g", 0, 0.1696, 0], ["Ga", "4h", 0, 0.3344, 0.5], ["Ge", "2c", 0, 0, 0.5], ["O", "4i", 0.254, 0, 0.3145], ["O", "8j", 0.222, 0.1626, 0.6887]], "relaxed_in": "r²SCAN", "starting_structure": "a calculated one from the Alexandria database"}, "ground_state": {"method": "r²SCAN", "program": "our DFT code", "energy_above_hull_meV_per_atom": 12, "magnetic_order": "none"}, "notes_on_the_results": {"notes": ["VASP then ran HSE06 on three of the defect's structures and on the perfect cell, with the atoms held. Those are the states that were stable in r²SCAN or might become so, and the hybrid hasn't tested any other charge. The valence-band top is the perfect cell's highest level, moved by r²SCAN's step from its k-point to the true top, and the gap of 5.2 eV is HSE06's by our DFT code.", "As the Fermi level rises through the gap, the defect's charge goes from +1 to 0, then −1. (+1/0) lies 0.42 eV above the valence-band top and 4.73 eV below the conduction-band bottom. (0/−1) lies 0.63 eV above the valence-band top and 4.52 eV below the conduction-band bottom.", "Counting from the valence-band top, the study from r²SCAN's energies, in the same gap, has (0/−1) at 1.27 eV. That study's energy at a charge of 0 isn't plain r²SCAN's, whose self-interaction tends to spread a carrier. The trapped hole's energy is taken from its orbital, as calculated in the same structure without that carrier.", "At a charge of −1, its 6 nearest O (at first 2.38 to 2.41 Å away) move about 0.05 Å outwards, and its 2 nearest Na (at first 2.90 Å away) move about 0.4 Å inwards. At a charge of 0, with one unpaired electron and 89% of the atoms' spin on two O, its 6 nearest O (at first 2.38 to 2.41 Å away) move about 0.1 Å outwards, and its 2 nearest Na (at first 2.90 Å away) move about 0.3 Å inwards. At a charge of +1, its 6 nearest O (at first 2.38 to 2.41 Å away) move by up to 0.2 Å outwards and 0.6 Å inwards, and its 2 nearest Na (at first 2.90 Å away) move about 0.35 Å inwards, and two O have formed a bond of 1.56 Å.", "At a charge of +1, HSE06 leaves a force of 0.9 eV/Å, net of any in the perfect cell, on an atom, so that state might gain up to some tenths of an eV by relaxing. With self-interaction taken out, the study in r²SCAN traps a hole 1.27 eV from the valence-band top, at a charge of 0. Methods can differ by half an eV or more on such a carrier, even on one structure.", "No starting structure put a second hole into the first one's distortion, so a state with two may lie lower than any here, which would deepen its level or add one.", "The charge 0 is stable by only 0.11 eV, which is within this method's error, so it may not be stable at all. In the study in r²SCAN, the last hole at a charge of +1 is bound hardly more deeply, if at all, than one that traps itself in the perfect crystal, which gains 0.71 eV with its self-interaction avoided. So it may belong or pass to the host, and that charge may not be stable. HSE06 often makes so wide a gap too narrow, by a few tenths of an eV or, in the widest, by over 2 eV, so levels may lie further from one edge or both than is given, and one just inside the true gap may be missed."]}, "run_times": {"this_property": ["Our DFT code, r²SCAN single point (11 atoms, 84 k-points): 10 s on 4 vCPUs (Intel Xeon).", "Our DFT code, HSE06 single point with band energies (11 atoms, 45 k-points, bands at 3 k-points): 18 s on 16 vCPUs (AMD EPYC).", "Our DFT code, r²SCAN single point with band energies (11 atoms, 180 k-points, bands at 4 k-points): 20 s on 4 vCPUs (Intel Xeon).", "Our DFT code, r²SCAN DFPT Γ-point phonons, permittivity and Born charges with their ground state (11 atoms, 84 k-points, further k-points of its own for the field's response): 32 s on 16 vCPUs (Intel Xeon).", "pydefect, finite-size charge corrections, 21 runs: 2 to 4 s each on 4 vCPUs, summing to 60 s.", "Its runs, timed or not, include those on the perfect crystal, and the semilocal search for the defect's structures."]}}